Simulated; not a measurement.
{"formula": "RbDyS2", "space_group": "R-3m", "property": "point defect", "of": {"defect": "Zr on Dy's site"}, "method": {"name": "r²SCAN+rVV10 supercell at one k-point, searched from several starting structures in PBEsol, corrected for its size, and set against HSE06's band edges", "program": "VASP 6.6.1, with our DFT code for the band edges and the permittivity, and pydefect 0.10.1 for the correction"}, "notes": ["Charges from +1 to −3 were calculated, in a supercell of 48 atoms whose images lie 11.3 Å apart. There, at one mean-value k-point, away from Γ, VASP relaxed 18 defect structures with PBEsol, and then, with r²SCAN+rVV10, the best at each charge that the defect held. A relaxation stops, often at its first step in the second functional, once it is predicted to gain under 4 meV more in the first or 8 meV in the second, and that gain is counted. One that runs out of steps may have up to 50 meV left. The size correction (after Kumagai and Oba) uses a static permittivity of 7.3 to 13.0 by axis.", "Where Zr has a partly filled d or f shell, its levels are less sure, since r²SCAN misplaces such a shell.", "The remaining notes are on the crystal's structure and ground state.", "Dy is calculated as trivalent, with its 4f electrons held in the core, so their moment and levels are left out. Its PAW file is pslibrary's, regenerated with an added f projector that was set by agreement with VASP.", "The gap in r²SCAN+rVV10 is usually too narrow, but the 4f levels that are left out, above all Pr's and Tb's, can really lie inside a wide gap, and make the real one narrower still."], "caution": "Some of these results are doubtful; see the notes after them.", "values": {"host_band_gap_eV": 3.19, "stable_charges": [1, 0], "further_charges_may_be_stable": true, "transition_levels": [{"charges": "+1/0", "above_valence_band_eV": 2.45, "below_conduction_band_eV": 0.74, "kind": "electron localised at the defect"}], "formation_energy_with_fermi_level_at_valence_band_top_eV": {"+1": -2.14, "0": 0.3, "-1": 3.63}, "formation_energy_with_fermi_level_in_mid_gap_eV": -0.55, "growth_for_these_energies": {"favours_the_defect": "most", "chemical_potentials_from_elements_at_0_K_eV": {"Zr": -1.24, "Dy": -2.85}, "in_equilibrium_with": ["solid ZrS (structure by analogy)", "solid Rb₂ZrS₃ from Alexandria"]}, "unpaired_electrons_outside_4f_shells": {"+1": 0, "0": 1}, "capture_of_a_carrier": {"charge_before": 0, "captures": "hole", "zero_phonon_line_eV": 2.45, "relaxation_energy_eV": 0.41, "mean_phonon_energy_meV": 33, "huang_rhys_factor": 12.3, "classical_barrier_to_nonradiative_capture_eV": 2.58, "emission_peak_if_radiative_eV": 2.04, "emission_width_at_300_K_eV": 0.36}}, "structure": {"cell": {"a": 4.036, "c": 22.828}, "sites": [["Rb", "3a", 0, 0, 0], ["Dy", "3b", 0, 0, 0.5], ["S", "6c", 0, 0, 0.2312]], "relaxed_in": "r²SCAN+rVV10", "starting_structure": "a measured one from the Crystallography Open Database"}, "ground_state": {"method": "r²SCAN+rVV10", "program": "our DFT code", "energy_above_hull_meV_per_atom": 0, "magnetic_order_without_4f_moments": "none"}, "notes_on_the_results": {"notes": ["Aligned by the mean electrostatic potential, HSE06's valence-band top lies 0.36 eV below r²SCAN+rVV10's, and its conduction-band bottom 0.23 eV above r²SCAN+rVV10's, whose gap is 2.61 eV with the supercell's settings. The 4f electrons of Dy are held in the core, so any band edge, level or trapping that they would bring is left out. Unless it is said below, a deep level stays put while those edges move, so its depth changes by that edge's shift.", "At the level (+1/0) the electron is localised on a single Zr (one with 6 S neighbours). Its energy is taken from the orbital that it fills, in the distorted cell with that orbital empty, since r²SCAN would spread it out, and moves with the conduction-band bottom from r²SCAN to HSE06. It isn't known whether the defect can turn negative, since no starting structure put a second electron into the first one's distortion.", "At a charge of +1, it has 6 S at 2.61 Å, where Dy had 6 S at 2.76 Å. At a charge of 0 the defect has the localised electron. 69% of its orbital is on one Zr. The Zr's 6 bonds to S, of 2.61 Å, lengthen by between 0.04 and 0.08 Å.", "At a charge of 0 the defect can capture a hole from the valence-band top, which frees 2.45 eV. The atoms then move, by 1.5 amu^½ Å in mass-weighted distance, and give 0.41 eV to phonons, so the emission peaks at 2.04 eV. Of that relaxation, 0.22 eV is the correction for the cell's size, mostly for the ions' polarisation beyond it. The motion and its forces are only those within the cell. By the forces that set off that motion, the phonons' mean energy is 33 meV, and so the Huang–Rhys factor is 12. That makes the band 0.27 eV wide at half its height in the cold, and 0.36 eV at 300 K. The two states' parabolas cross 2.6 eV up, which is the classical barrier to capture without light. Any error in HSE06's gap passes into these energies. Stiff modes rule the phonons' mean energy, so the Huang–Rhys factor is a lower bound. This isn't the light of a transition within Zr's own d or f shells, which wasn't calculated. In our tests in GaN, this method's emission peaks were 0.15 to 0.9 eV too low.", "With the Fermi level less than 2.14 eV above the valence-band top its energy is below zero, so it would form until it had pushed the Fermi level back.", "Only the nearest neighbours are listed, so longer bonds may be left out. HSE06 often makes so wide a gap too narrow, by a few tenths of an eV or, in the widest, by over 2 eV, so levels may lie further from one edge or both than is given, and one just inside the true gap may be missed. The edges' error also passes into the formation energies of charged states, and of those with a shallow or localised carrier."], "on_the_method": {"known_error": "Twenty donors' levels were 0.15 eV from measured ones on average, but the seven deeper than 0.1 eV were 0.4 off and the worst 1.4; formation energies were 0.5 eV off for Schottky and Frenkel pairs, nearly all in halides, and a like calculation of neutral oxygen vacancies was 0.8 eV off."}}, "run_times": {"this_property": ["Our DFT code, r²SCAN single point, 2 runs (4 atoms): 5 s (100 k-points) and 6 s (432 k-points) on 4 vCPUs (AMD EPYC).", "Our DFT code, r²SCAN single point with band energies, 3 runs (4 atoms): from 5 s (100 k-points, bands at 8 k-points) to 6 s (196 k-points, bands at 4 k-points) on 4 vCPUs (AMD EPYC), summing to 17 s.", "Our DFT code, HSE06 single point (4 atoms, 100 k-points): 11 s on 16 vCPUs (AMD EPYC).", "Our DFT code, r²SCAN DFPT Γ-point phonons, permittivity and Born charges with their ground state (4 atoms, 100 k-points, 240-point k-mesh for the field's response in a reduced basis, 1,400-point k-mesh for the sum of the electric susceptibility): 2.7 min on 4 vCPUs (AMD EPYC).", "pydefect, finite-size charge corrections, 26 runs: 2 to 3 s each on 4 vCPUs (AMD EPYC), summing to 60 s.", "Its runs, timed or not, include those on the perfect crystal, and any on an element, but not those behind its hull of competing phases."]}}